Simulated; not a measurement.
{"material": "amorphous SiO₂/largely crystalline HfO₂ with an oxide layer of 50% Dy and 50% Li", "family": "dipole layers between amorphous silica and largely crystalline hafnia", "design": {"dopant": "Li", "codopant": "Dy", "share": 50}, "added_cations_1e14_per_cm2": {"Dy": 3.63, "Li": 3.63}, "method": "Learned potentials made this structure. NEP89 quenched the two films, and PET-MAD relaxed them, and then, with every mass set to 25 u, melted the middle of the stack at 5000 K, held it at 3200 K for 4.5 ps, cooled it to 1400 K in 9 ps and then to 100 K, and relaxed it. r²SCAN in our DFT code at 500 eV (PAW, Γ point, dipole correction) then relaxed it for up to 12 steps, towards 0.12 eV/Å. Atoms tagged 0 stayed where the potentials put them, and those tagged 2 moved as one body. The undoped stacks' and crystalline oxides' values were calculated beforehand in our DFT code, with the same PAW files. A threshold shift is the vacuum step of a blank, which is the same stack with a layer of HfO₂, less this stack's. The learned potential is poor for open 4f shells, so it melted Y in place of Dy, and only the DFT relaxation tells the two apart. There Dy is trivalent, with its 4f electrons held in the core, so their levels are left out of the gap.", "check_against_measurements": "This method missed its check: for six elements, differences between mean shifts were 0.32 V off, where 0.25 was allowed and predicting no change gives 0.44. That supports a large change's direction, and not its size. The other quantities are unchecked. Measured with Dy alone, in other stacks: about −0.25 V from a 1 nm cap, of which an unknown share reached the interface (Van Elshocht et al., Journal of Vacuum Science and Technology B 27, 209, 2009). No measured shift was compared for Li.", "limits": "There is no silicon channel, gate metal or fixed charge, and the layer was put at the interface by hand. The potentials have no explicit long-range electrostatics. PET-MAD's energies favour large dipoles more than r²SCAN's do, so it probably exaggerates differences between layers. The slab's free faces can set its gap. The melt's height is fixed by an assumed volume for each oxide, which the added thickness mostly repeats.", "note": "This is one small glass. Its step scatters from glass to glass by 0.6 to 1.2 V, depending on the layer, so only the mean of many is a prediction. A state's shares are as our DFT code divides it among the atoms, and another division would give other shares.", "caution": "Some of these results are doubtful; see the notes after them.", "zero_of_the_shifts": "The blank only adds HfO₂ to HfO₂, which should shift nothing, yet its vacuum step lies 0.26 ± 0.05 V from that of the stack with no layer, for an unknown cause. So the zero of these shifts is unsure by about that much, and those from the blank were mostly more negative than the measured ones.", "threshold_shift_of_all_cells_V": {"mean": -0.614, "standard_error": 0.071, "cells": 128, "mean_from_the_stack_with_no_layer": -0.349}, "r2SCAN": {"vacuum_step_hafnia_less_silica_eV": 0.213, "slab_gap_eV": 4.039, "highest_filled_state_shares": {"O": 0.95, "Si": 0.0, "Hf": 0.05, "Li": 0.0, "Dy": 0.0}, "lowest_empty_state_shares": {"O": 0.7, "Si": 0.22, "Hf": 0.03, "Li": 0.03, "Dy": 0.03}, "threshold_shift_V": -1.628, "largest_force_left_eV_per_angstrom": 0.051, "dopants": {"Dy": {"effective_coordination_number": 4.42, "oxygen_bond_angstrom": 2.214, "share_of_its_oxygens_on_Si": 0.56, "share_of_its_oxygens_on_Hf": 0.5}, "Li": {"effective_coordination_number": 2.98, "oxygen_bond_angstrom": 1.966, "share_of_its_oxygens_on_Si": 0.79, "share_of_its_oxygens_on_Hf": 0.43}}, "Si_O_Si_bridges": 39, "oxygens_on_one_Si": 18, "O_O_bonds": 0}, "structure_from_the_learned_potentials": {"cell_angstrom": [10.5, 10.5, 28.0], "elements": "O O O O O Si Si O Si Si Si O Si Si O O O Si O Si Si O O Si Si Si O O O O O Si O O O O O O O O Si O O O Si O O O O O O O O Si O O O Si Si O Si Si Si O Si O Si O O O O O Hf O O O Hf O Hf O O O O O O O Hf O O O Hf Hf O O O O Hf O O O O O O Hf Hf O Hf O Hf O O Hf O O Hf Hf O O Hf O Hf O Hf O Hf O Hf O O Hf O Hf O O Hf O O O O O O O Hf Hf Li Li O O O O Dy Li Dy Li Dy Dy O O O O", "tags": "1010110000001111001011010011000100110011101000010101110010110100101101102112222212121122122122212121111111122221112221122112111222121212212112111111111111111111", "positions_angstrom": [[9.212, 4.707, 10.136], [6.463, 9.793, 5.092], [7.199, 5.287, 12.142], [7.145, 3.904, 5.473], [3.053, 4.994, 12.516], [9.288, 0.842, 8.816], [5.062, 9.721, 5.93], [4.737, 3.018, 6.016], [2.286, 0.317, 6.01], [1.471, 7.931, 7.278], [6.609, 5.971, 8.365], [3.157, 4.156, 7.746], [3.245, 6.04, 11.311], [8.465, 4.309, 11.627], [1.126, 8.137, 8.855], [2.591, 5.499, 9.928], [5.326, 6.929, 7.99], [5.747, 4.28, 6.208], [3.519, 9.21, 12.601], [3.699, 2.698, 7.206], [0.254, 8.822, 10.075], [2.068, 3.926, 14.406], [3.79, 0.089, 5.374], [3.581, 4.423, 14.006], [8.681, 3.822, 6.041], [6.807, 9.943, 8.359], [9.786, 10.039, 9.572], [1.351, 9.522, 11.058], [4.597, 8.189, 5.82], [6.177, 4.528, 7.758], [0.676, 4.201, 8.385], [4.171, 2.371, 10.02], [8.748, 3.639, 7.66], [8.982, 10.395, 5.153], [2.154, 7.134, 11.824], [6.971, 6.23, 9.89], [1.889, 9.407, 6.721], [8.011, 6.479, 7.644], [9.792, 2.199, 9.557], [7.642, 0.896, 8.678], [2.196, 4.204, 9.047], [4.516, 2.015, 8.424], [4.648, 3.263, 13.666], [9.978, 0.842, 7.369], [9.97, 1.032, 5.753], [5.452, 10.163, 7.469], [8.366, 7.775, 5.33], [2.594, 2.889, 9.948], [2.732, 6.909, 7.026], [0.867, 8.465, 13.45], [0.962, 0.732, 5.145], [1.131, 0.48, 13.941], [4.6, 1.204, 11.06], [0.066, 9.798, 14.145], [9.45, 2.54, 5.394], [2.49, 1.681, 6.883], [4.778, 6.516, 11.247], [7.912, 9.303, 5.671], [2.049, 8.737, 12.292], [6.419, 9.342, 9.76], [9.066, 6.73, 6.385], [6.411, 6.532, 11.424], [4.341, 6.862, 6.681], [4.889, 5.607, 5.776], [5.086, 9.045, 17.998], [9.337, 5.275, 5.703], [9.744, 3.689, 8.955], [3.005, 1.702, 16.799], [0.046, 7.358, 6.715], [9.79, 7.797, 10.822], [7.706, 2.948, 11.212], [7.828, 9.237, 7.305], [9.52, 9.282, 21.368], [1.516, 5.695, 18.952], [9.272, 7.43, 17.28], [0.132, 0.532, 21.089], [6.851, 7.531, 22.459], [5.7, 2.281, 22.898], [4.26, 2.28, 21.379], [2.892, 9.273, 22.841], [4.621, 0.024, 17.563], [0.448, 5.782, 22.904], [1.397, 2.4, 19.136], [5.7, 5.785, 22.898], [6.736, 5.285, 15.791], [9.081, 2.368, 19.239], [6.852, 4.032, 22.464], [2.89, 5.776, 22.852], [4.209, 8.926, 19.351], [0.133, 4.03, 21.092], [9.517, 2.282, 21.371], [2.74, 7.4, 18.762], [2.854, 0.53, 20.893], [5.38, 4.03, 21.082], [2.891, 2.272, 22.857], [6.535, 1.278, 15.927], [9.518, 5.782, 21.367], [4.282, 3.981, 17.186], [0.448, 2.279, 22.908], [1.154, 3.931, 17.164], [6.543, 2.716, 18.346], [10.244, 9.422, 15.663], [0.64, 0.683, 17.402], [5.102, 1.995, 17.202], [0.082, 5.796, 17.448], [3.983, 2.236, 19.188], [0.129, 9.085, 17.557], [5.381, 7.528, 21.073], [4.263, 5.778, 21.378], [2.858, 7.518, 20.893], [8.139, 2.285, 22.836], [8.005, 7.51, 18.779], [4.423, 7.724, 17.224], [3.995, 5.752, 19.135], [1.6, 7.527, 22.478], [1.598, 4.027, 22.484], [8.108, 4.032, 20.879], [6.48, 0.682, 12.977], [5.158, 5.731, 16.752], [8.108, 0.536, 20.879], [6.848, 0.532, 22.462], [9.273, 5.793, 19.261], [2.493, 0.777, 18.625], [8.139, 9.282, 22.829], [2.75, 4.004, 18.7], [9.546, 2.169, 15.594], [7.905, 1.147, 14.546], [2.855, 4.019, 20.9], [0.449, 9.279, 22.905], [4.265, 9.278, 21.37], [4.046, 5.616, 14.978], [1.6, 0.528, 22.48], [1.782, 9.335, 18.78], [0.136, 7.532, 21.084], [7.732, 4.17, 18.842], [5.7, 9.282, 22.892], [8.14, 5.785, 22.831], [9.298, 9.237, 19.145], [8.11, 7.529, 20.877], [9.036, 4.197, 17.288], [6.715, 5.904, 18.409], [5.378, 0.532, 21.077], [10.307, 2.494, 17.75], [5.986, 2.538, 12.352], [8.599, 8.72, 12.091], [6.76, 2.768, 9.353], [10.325, 5.671, 15.337], [9.084, 10.151, 13.523], [5.203, 3.504, 10.55], [6.808, 7.918, 12.076], [1.479, 2.027, 15.293], [8.948, 6.631, 9.741], [8.516, 4.387, 15.088], [7.927, 0.47, 19.077], [0.844, 5.736, 13.536], [5.419, 9.69, 11.708], [7.498, 2.909, 13.785], [1.357, 7.439, 17.196], [9.605, 4.577, 12.759], [6.671, 8.919, 18.188]]}, "structure_after_r2SCAN": {"cell_angstrom": [10.5, 10.5, 28.0], "elements": "O O O O O Si Si O Si Si Si O Si Si O O O Si O Si Si O O Si Si Si O O O O O Si O O O O O O O O Si O O O Si O O O O O O O O Si O O O Si Si O Si Si Si O Si O Si O O O O O Hf O O O Hf O Hf O O O O O O O Hf O O O Hf Hf O O O O Hf O O O O O O Hf Hf O Hf O Hf O O Hf O O Hf Hf O O Hf O Hf O Hf O Hf O Hf O O Hf O Hf O O Hf O O O O O O O Hf Hf Li Li O O O O Dy Li Dy Li Dy Dy O O O O", "tags": "1010110000001111001011010011000100110011101000010101110010110100101101102112222212121122122122212121111111122221112221122112111222121212212112111111111111111111", "positions_angstrom": [[9.162, 4.607, 10.122], [6.463, 9.793, 5.092], [7.196, 5.092, 12.132], [7.145, 3.904, 5.473], [3.053, 4.543, 12.372], [9.324, 0.802, 8.836], [5.062, 9.721, 5.93], [4.737, 3.018, 6.016], [2.286, 0.317, 6.01], [1.471, 7.931, 7.278], [6.609, 5.971, 8.365], [3.157, 4.156, 7.746], [3.23, 5.76, 11.354], [8.405, 4.086, 11.56], [1.162, 8.13, 8.852], [2.592, 5.41, 9.909], [5.326, 6.929, 7.99], [5.747, 4.28, 6.208], [3.406, 8.891, 12.733], [3.699, 2.698, 7.206], [0.23, 8.714, 10.079], [1.918, 3.344, 14.127], [3.79, 0.089, 5.374], [3.44, 3.885, 13.856], [8.681, 3.822, 6.041], [6.807, 9.943, 8.359], [9.886, 10.036, 9.599], [1.292, 9.209, 11.197], [4.597, 8.189, 5.82], [6.177, 4.528, 7.758], [0.676, 4.201, 8.385], [4.08, 2.21, 10.016], [8.748, 3.639, 7.66], [8.982, 10.395, 5.153], [2.143, 6.789, 11.95], [6.942, 6.109, 9.9], [1.889, 9.407, 6.721], [8.011, 6.479, 7.644], [9.842, 2.165, 9.546], [7.672, 0.856, 8.703], [2.185, 4.136, 9.033], [4.516, 2.015, 8.424], [4.545, 2.751, 13.582], [9.978, 0.842, 7.369], [9.97, 1.032, 5.753], [5.452, 10.163, 7.469], [8.366, 7.775, 5.33], [2.523, 2.776, 9.884], [2.732, 6.909, 7.026], [0.68, 7.892, 13.456], [0.962, 0.732, 5.145], [0.996, -0.197, 13.953], [4.438, 0.939, 10.943], [-0.168, 9.209, 14.106], [9.45, 2.54, 5.394], [2.49, 1.681, 6.883], [4.749, 6.278, 11.284], [7.912, 9.303, 5.671], [1.939, 8.379, 12.435], [6.42, 9.264, 9.724], [9.066, 6.73, 6.385], [6.376, 6.326, 11.449], [4.341, 6.862, 6.681], [4.889, 5.607, 5.776], [4.831, 8.292, 17.787], [9.337, 5.275, 5.703], [9.755, 3.645, 8.94], [2.751, 0.974, 16.635], [0.046, 7.358, 6.715], [9.669, 7.695, 10.662], [7.619, 2.764, 11.103], [7.828, 9.237, 7.305], [9.255, 8.49, 21.173], [1.296, 4.92, 18.79], [9.023, 6.647, 17.111], [-0.132, -0.259, 20.894], [6.586, 6.74, 22.264], [5.435, 1.49, 22.704], [3.996, 1.489, 21.184], [2.627, 8.482, 22.646], [4.4, -0.736, 17.313], [0.183, 4.991, 22.71], [1.151, 1.64, 18.951], [5.436, 4.994, 22.704], [6.482, 4.694, 15.605], [8.819, 1.581, 19.027], [6.587, 3.241, 22.27], [2.626, 4.985, 22.658], [3.957, 8.198, 19.146], [-0.132, 3.239, 20.897], [9.252, 1.491, 21.176], [2.495, 6.652, 18.577], [2.59, -0.261, 20.699], [5.115, 3.239, 20.888], [2.627, 1.481, 22.662], [6.354, 0.629, 15.73], [9.254, 4.991, 21.172], [4.059, 3.216, 16.96], [0.183, 1.488, 22.713], [0.945, 3.166, 16.963], [6.284, 1.951, 18.176], [9.818, 8.756, 15.547], [0.393, -0.101, 17.266], [4.86, 1.248, 17.012], [-0.143, 5.038, 17.343], [3.738, 1.456, 18.986], [-0.143, 8.326, 17.408], [5.117, 6.737, 20.878], [3.998, 4.987, 21.183], [2.593, 6.727, 20.698], [7.874, 1.494, 22.642], [7.742, 6.726, 18.596], [4.146, 6.974, 17.044], [3.768, 4.978, 18.894], [1.335, 6.736, 22.283], [1.334, 3.236, 22.289], [7.843, 3.24, 20.685], [6.388, 0.269, 12.766], [4.922, 5.012, 16.665], [7.843, -0.255, 20.684], [6.584, -0.259, 22.267], [9.022, 5.01, 19.08], [2.234, -0.001, 18.452], [7.874, 8.491, 22.634], [2.523, 3.222, 18.498], [9.413, 1.489, 15.423], [7.778, 0.597, 14.411], [2.591, 3.228, 20.705], [0.184, 8.488, 22.711], [4.0, 8.487, 21.176], [3.765, 5.054, 14.898], [1.336, -0.263, 22.285], [1.514, 8.559, 18.624], [-0.129, 6.741, 20.889], [7.498, 3.371, 18.665], [5.435, 8.49, 22.697], [7.875, 4.994, 22.636], [9.023, 8.457, 18.961], [7.845, 6.738, 20.682], [8.802, 3.444, 17.101], [6.469, 5.106, 18.245], [5.113, -0.259, 20.882], [10.082, 1.717, 17.572], [5.935, 2.161, 12.273], [8.418, 8.564, 11.868], [6.666, 2.71, 9.349], [10.198, 5.015, 15.257], [8.956, 9.676, 13.35], [5.121, 3.288, 10.617], [6.712, 7.734, 12.067], [1.315, 1.512, 15.134], [8.886, 6.485, 9.679], [8.32, 3.894, 14.968], [7.701, -0.28, 18.883], [0.774, 5.284, 13.536], [5.218, 9.381, 11.623], [7.406, 2.405, 13.678], [1.101, 6.693, 17.038], [9.537, 4.201, 12.7], [6.41, 8.113, 17.971]]}, "notes_on_the_results": {"known_limit": "Where our DFT code holds a lanthanide's 4f shell in the core, it uses pslibrary's PAW files with an added f projector. That projector was set by agreement with VASP, so a repeat in VASP isn't wholly independent. "}, "run_times": ["melt and quench of 2 cells with the learned potential PET-MAD, 64 runs (160 atoms): 2,082 to 7,195 s each on 4 vCPUs (AMD EPYC, Intel Xeon).", "r²SCAN relaxation in our DFT code, 128 runs (160 atoms): 103 to 866 s each on 16 vCPUs (AMD EPYC, Intel Xeon).", "HSE06 single point in our DFT code, 4 runs (160 atoms): 633 to 886 s each on 16 vCPUs (AMD EPYC, Intel Xeon)."]}